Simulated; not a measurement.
{"formula": "Sr2U2O7", "space_group": "Imma", "property": "magnetic ground state among collinear orders", "method": {"name": "r²SCAN+U (U = 1 eV on uranium)", "program": "dft", "known_error": "On oxides and halides of Ce and uranium we have tested it on only two measured magnets, which are too few to give its error."}, "notes": ["The moments are spins alone, and a site's is that within a sphere whose radius is about 0.4 of its atom's shortest bond.", "A label such as U1 counts that element's sites, in the structure's order.", "The values with spin–orbit coupling rest on a further run, with no atom moved and the spins started along c. All the others leave it out. A small change in an actinide's spin doesn't show that the coupling matters little.", "The moments on uranium are the spins alone, without the orbital moment, which opposes the spin and is usually as large or larger. The real moments on uranium, and their order, may be quite different, or they may vanish.", "In our tests on UO₂, CeO₂ and CeF₃, the gap in r²SCAN+U was about 1 to 3 eV too narrow (against the measured gaps in Chen and Kaltsoyannis, J. Phys. Chem. C 126, 11426, 2022; Lukens et al., Chemical Science, 2023; and Itoh et al., Journal of Luminescence, 2009).", "With spin–orbit coupling a gap in r²SCAN+U is usually too narrow, so it needn't be nearer the real one than the gap without."], "caution": "Some of these results are doubtful; see the notes after them.", "structure": {"cell": {"a": 8.036, "b": 11.119, "c": 7.95}, "sites": [["Sr", "4a", 0, 0, 0], ["Sr", "4c", 0.25, 0.25, 0.25], ["U", "4b", 0, 0, 0.5], ["U", "4d", 0.25, 0.25, 0.75], ["O", "4e", 0, 0.25, 0.8367], ["O", "8h", 0, 0.0954, 0.2737], ["O", "16j", 0.2125, 0.1187, 0.5573]], "relaxed_in": "r²SCAN+U (U = 1 eV on uranium)", "starting_structure": "a guess, made by putting other elements into another crystal's structure, and relaxing or resizing it with learned potentials"}, "values": {"magnetic_order": "antiferromagnetic", "kind_of_order_is_decided_in_this_method": false, "net_moment_μB_per_formula_unit": 0.0, "site_moments_μB": {"U1": [0.88, -0.88], "U2": [0.89, -0.89], "O2": [0.04, -0.04], "O3": [0.04, -0.04, 0.0]}, "with_spin_orbit": {"sizes_of_spin_moments_μB": {"U": 0.82}}, "without_it_on_the_same_k_points": {"sizes_of_spin_moments_μB": {"U": 0.88}}, "list_of_orders": [{"order": "the ground state's order (spins opposed in half of the U1–U2 pairs at 3.96 Å, all of the U2–U2 pairs at 4.02 Å, all of the U1–U1 pairs at 5.56 Å and all at 5.65 Å)", "energy_meV_per_magnetic_atom": -2.1}, {"order": "spins opposed in half of the U1–U2 pairs at 3.96 Å, all of the U2–U2 pairs at 4.02 Å, none of the U1–U1 pairs at 5.56 Å and none at 5.65 Å", "energy_meV_per_magnetic_atom": -2.1}, {"order": "spins opposed in half of the U1–U2 pairs at 3.96 Å, all of the U2–U2 pairs at 4.02 Å, all of the U1–U1 pairs at 5.56 Å and none at 5.65 Å", "energy_meV_per_magnetic_atom": -2.0}, {"order": "parallel spins", "energy_meV_per_magnetic_atom": 0}]}, "ground_state": {"method": "r²SCAN+U", "program": "dft", "energy_above_hull_meV_per_atom": 3}, "notes_on_the_results": {"notes": ["By their coarse meshes of k-points, the list's energies can be several meV off.", "Learned potentials relaxed some other structures of this formula and put them higher, and DFT didn't calculate them, so one may still be lower.", "The magnetic order is undecided, since the lowest states are too close to rank with confidence. One of them has a net moment of 1.0 μB per formula unit, and the values are for another. Spins are opposed in half of the U1–U2 pairs at 3.96 Å and in all of the U2–U2 pairs at 4.02 Å. The spins form alternating (110) layers, 3.3 Å apart. The pairs that O bridges at over 140° are U–O–U at 4.02 Å (142°), all opposed.", "This is the lowest state found from 12 collinear starts. The list's distances and energies, per U, are from rougher runs with fewer k-points, on the structure relaxed from parallel spins. With the full k-points, and relaxed only where that promised a gain, this state lies 2.1 meV per U below parallel spins. Relaxing this order promised next to no gain, so its structure is the one to which the parallel start relaxed. The list leaves out further states, from −2.0 up.", "The electrons with a U may settle in several states, and this is the lowest that a search found in this cell."]}}